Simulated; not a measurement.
{"series": "CH2C(C)CH2* → CH2C(C)CH* + H* on RuAl(100)", "what_changes": "the layer that covers the face", "about": "These values are gathered from the members' own records, and the series may have further members that aren't given here. A pair of members is compared in the methods that have both. The methods disagree on it if two put it in opposite orders, each by more than any stated margin, and it's otherwise too close to tell if one is within that margin. Signs are counted likewise. A percentage is null where the mean size is within the margin. Agreement between methods doesn't show that they're right.", "quantities": [{"quantity": "the top above the reactants, in eV", "methods_and_checks": ["Plane-wave PAW DFT. rev-vdW-DF2 made the structures and vibrations, from starts that learned potentials proposed, and r²SCAN+rVV10, optB88-vdW and RPBE are single points on those structures. optB88-vdW is close kin to rev-vdW-DF2, so their agreement shows little. RPBE has no dispersion, so it binds large fragments too weakly, to the slab and to each other. A star marks what is adsorbed. Energies are electronic, with no zero-point energy unless they say so. PET-MAD ran with D3 dispersion. A covered cell keeps its whole layer, and no barrier to getting through that is counted. Against 15 barriers of small molecules on Ru, Rh, Ir and NiAl, derived from measurements (three are those of functionals that match molecular beams, one of them RPBE), the mean absolute error was 0.41 eV (46% of the mean size) in rev-vdW-DF2, 0.50 (55%) in r²SCAN+rVV10, 0.35 (39%) in optB88-vdW and 0.16 (18%) in RPBE. On average rev-vdW-DF2 put the 7 from the gas 0.56 eV (77%) too low, the 5 splittings on the surface 0.29 eV (31%) too low and the 3 recombinations 0.28 eV (22%) too high. In rev-vdW-DF2, 29 differences between them of over 0.2 eV (0.87 on average) were 58% off, and 86% had the right sign. So rev-vdW-DF2 missed our pass mark (0.2 eV and 25%, with differences under 50% off and 85% right in sign). RPBE met it. Trends between faces are barely tested. No measured case had a halogen, a precursor or a large ligand, or was on Mo or a silicide. That check is of clean faces. Among spectators only two values were checked, water's binding among O on Ru and CO's barrier to burning among O on Rh (with 0.44 of a layer, against the measured 0.5), and the mean absolute error was 0.18 eV (20% of the mean size) in rev-vdW-DF2, 0.33 (37%) in r²SCAN+rVV10, 0.18 (21%) in optB88-vdW and 0.27 (30%) in RPBE. These are too few for a pass."], "members": [{"member": "none", "rev-vdW-DF2": 1.87, "r²SCAN+rVV10": 1.94, "optB88-vdW": 1.94, "RPBE": 1.98}, {"member": "tmm*, 2 in the cell, or 1.9 a nm² (tmm is trimethylenemethane, C4H6)", "rev-vdW-DF2": 1.81, "r²SCAN+rVV10": 1.89, "optB88-vdW": 1.88, "RPBE": 1.91}], "agreement": {"margin": 0.05, "all methods but RPBE": {"on_each_member's_sign": {"agree": 2, "disagree": 0}, "on_each_pair's_order": {"agree": 0, "disagree": 0, "too_close_to_tell": 1}}, "all methods": {"on_each_member's_sign": {"agree": 2, "disagree": 0}, "on_each_pair's_order": {"agree": 0, "disagree": 0, "too_close_to_tell": 1}}, "r²SCAN+rVV10 against rev-vdW-DF2": {"on_each_member's_sign": {"agree": 2, "disagree": 0}, "on_each_pair's_order": {"agree": 0, "disagree": 0, "too_close_to_tell": 1}, "mean_difference": 0.075, "mean_absolute_difference_as_percent_of_the_mean_size": 4.1, "mean_absolute_difference_in_changes_between_members_as_percent_of_their_mean_size": 16.7}, "optB88-vdW against rev-vdW-DF2": {"on_each_member's_sign": {"agree": 2, "disagree": 0}, "on_each_pair's_order": {"agree": 1, "disagree": 0}, "mean_difference": 0.07, "mean_absolute_difference_as_percent_of_the_mean_size": 3.8, "mean_absolute_difference_in_changes_between_members_as_percent_of_their_mean_size": 0.0}, "RPBE against rev-vdW-DF2": {"on_each_member's_sign": {"agree": 2, "disagree": 0}, "on_each_pair's_order": {"agree": 1, "disagree": 0}, "mean_difference": 0.105, "mean_absolute_difference_as_percent_of_the_mean_size": 5.7, "mean_absolute_difference_in_changes_between_members_as_percent_of_their_mean_size": 16.7}}}]}